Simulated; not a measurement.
{"formula": "C16H12N2S4", "space_group": "P-1", "property": "Bader charges", "method": {"name": "r²SCAN+rVV10, with Bader's analysis of the density", "program": "our DFT code", "known_error": "In our tests on over 100 crystals, our DFT code's and VASP's mean charges of an element differed by 0.01 e in the median, and by about 0.3 e at most, in perchlorates, where our DFT code's match a calculation with all the electrons."}, "notes": ["Sites are numbered by element in the order of the structure's list, and are given only where an element's atoms differ by 0.05 e or more.", "A Bader charge is not an oxidation state: in a salt it's usually smaller, and in an alloy it also counts how the atoms share the space.", "Our own script averages the atoms' charges, and gives any maximum of the density on a bond between two like atoms of a non-metal or metalloid to those atoms.", "The remaining notes are on the crystal's structure and ground state.", "In a crystal of molecules, the gap in r²SCAN+rVV10 was typically 35 to 45% narrower than by G₀W₀ in our tests."], "values": {"mean_charges_e": {"C": 0.06, "H": 0.07, "N": -1.29, "S": 0.19}, "charges_of_unlike_sites_e": {"C1": -0.11, "C2": 0.39, "C3": -0.23, "C4": 0.47, "C5": 0.01, "C6": -0.03, "C7": -0.03, "C8": -0.02, "C9": 0.02, "C10": 0.36, "C11": 0.4, "C12": -0.2, "C13": -0.01, "C14": 0.0, "C15": -0.02, "C16": -0.01, "S1": 0.18, "S2": 0.23, "S3": 0.05, "S4": 0.29}, "mean_basin_volumes_Å3": {"C": 9.9, "H": 6.5, "N": 13.0, "S": 27.8}}, "structure": {"cell": {"a": 7.346, "b": 9.948, "c": 11.28, "alpha": 101.8, "beta": 103.66, "gamma": 99.99}, "sites": [["C", "2i", 0.1147, 0.2423, 0.4113], ["C", "2i", 0.1342, 0.0223, 0.2337], ["C", "2i", 0.1625, 0.7817, 0.1542], ["C", "2i", 0.1668, 0.8226, 0.2825], ["C", "2i", 0.179, 0.6482, 0.0986], ["C", "2i", 0.1883, 0.726, 0.3559], ["C", "2i", 0.2009, 0.5538, 0.1734], ["C", "2i", 0.2054, 0.5926, 0.3006], ["C", "2i", 0.3085, 0.4312, 0.6993], ["C", "2i", 0.3199, 0.2844, 0.498], ["C", "2i", 0.3322, 0.1997, 0.6926], ["C", "2i", 0.3335, 0.2448, 0.8189], ["C", "2i", 0.3453, 0.0628, 0.643], ["C", "2i", 0.3494, 0.1548, 0.8983], ["C", "2i", 0.3615, 0.9735, 0.7226], ["C", "2i", 0.3633, 0.0184, 0.8485], ["H", "2i", 0.0296, 0.1517, 0.4299], ["H", "2i", 0.0443, 0.3305, 0.4217], ["H", "2i", 0.175, 0.6185, 0], ["H", "2i", 0.1915, 0.7556, 0.4545], ["H", "2i", 0.2155, 0.449, 0.1327], ["H", "2i", 0.2239, 0.5183, 0.3581], ["H", "2i", 0.3382, 0.0263, 0.5443], ["H", "2i", 0.3513, 0.1902, 0.9963], ["H", "2i", 0.3728, 0.8663, 0.6871], ["H", "2i", 0.3742, 0.9454, 0.9076], ["H", "2i", 0.3975, 0.2027, 0.4771], ["H", "2i", 0.3989, 0.3825, 0.4874], ["N", "2i", 0.1511, 0.9592, 0.3244], ["N", "2i", 0.3192, 0.3055, 0.6295], ["S", "2i", 0.1097, 0.1949, 0.2469], ["S", "2i", 0.1357, 0.9213, 0.0869], ["S", "2i", 0.2952, 0.5777, 0.6524], ["S", "2i", 0.3146, 0.4192, 0.8519]], "relaxed_in": "r²SCAN+rVV10", "starting_structure": "a measured one from the Crystallography Open Database"}, "ground_state": {"method": "r²SCAN+rVV10", "program": "our DFT code", "energy_above_hull_meV_per_atom": 192, "magnetic_order": "none"}, "notes_on_the_results": {"notes": ["The remaining notes are on the crystal's structure and ground state.", "Its volume ends 6% smaller than in the measured structure from which it began. The calculation leaves out thermal and zero-point expansion."]}, "run_times": {"this_property": ["Our DFT code, r²SCAN+rVV10 single point with Bader charges (68 atoms, 60 k-points): 40 s on 16 vCPUs (AMD EPYC)."]}}